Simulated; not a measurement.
{"formula": "Ni5(TeO3)4Br2", "space_group": "C2/c", "property": "altermagnetism and spin splitting", "method": {"name": "r²SCAN+U+rVV10 (U = 2.4 eV on Ni)", "program": "dft", "known_error": "Its classing of a given order agreed with a second analysis for all 137 antiferromagnets in our tests, so it is as sure as the calculated order and structure."}, "notes": ["The values leave out spin–orbit coupling.", "The remaining notes are on the crystal's structure and ground state.", "In our tests on oxides of divalent Mn or Ni, the gap in r²SCAN with a U was mostly too narrow, by up to 1.8 eV.", "r²SCAN+U+rVV10 can choose the wrong magnetic order, or give one to a crystal that really has none."], "values": {"is_altermagnet": false, "largest_spin_moment_within_a_sphere_μB": 1.7, "best_other_order_less_best_altermagnet_meV_per_magnetic_atom": -3.1}, "structure": {"cell": {"a": 20.033, "b": 5.234, "c": 16.198, "beta": 124.44}, "sites": [["Ni", "4e", 0, 0.2455, 0.25], ["Ni", "8f", 0.0095, 0.2184, 0.6225], ["Ni", "8f", 0.0859, 0.2152, 0.4701], ["Te", "8f", 0.1225, 0.3182, 0.1361], ["Te", "8f", 0.1449, 0.2853, 0.8794], ["Br", "8f", 0.2382, 0.3002, 0.5994], ["O", "8f", 0.0398, 0.1681, 0.1443], ["O", "8f", 0.0631, 0.4958, 0.3687], ["O", "8f", 0.0686, 0.379, 0.5685], ["O", "8f", 0.0753, 0.007, 0.8538], ["O", "8f", 0.0914, 0.1454, 0.017], ["O", "8f", 0.113, 0.3362, 0.7495]], "relaxed_in": "r²SCAN+U+rVV10 (U = 2.4 eV on Ni)", "starting_structure": "a measured one from the Crystallography Open Database"}, "ground_state": {"method": "r²SCAN+U+rVV10", "program": "dft", "energy_above_hull_meV_per_atom": 5, "magnetic_order": "antiferromagnetic"}, "notes_on_the_results": {"notes": ["In the calculated order, spins are parallel out to 2.79 Å, and opposed in all of the Ni1–Ni3 pairs at 2.96 Å and in all of the Ni1–Ni2 pairs at 3.26 Å. An element's sites are numbered as they come in the structure. The real crystal's pattern can be another.", "It isn't an altermagnet, since an inversion takes one spin's atoms to the other's, which makes the two spins' bands the same at every k-point. Of the orders that were searched, the best altermagnet lies 3.1 meV per Ni higher. That compares the best order of each sort on the structure and k-points of the search's rougher runs, and so leaves out what each gains by relaxing."]}}